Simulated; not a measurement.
{"formula": "CrTi3Te6", "space_group": "R-3", "property": "band gap", "method": {"name": "HSE06, without phonons or spin–orbit coupling", "program": "dft", "known_error": "In our tests HSE06 left no gap in two magnets that are measured to have one of about 1 eV or more."}, "notes": ["The calculation keeps the crystal's symmetry, so it could miss a gap that needs orbitals or charges to order, or atoms to pair.", "The remaining notes are on the crystal's structure and ground state.", "r²SCAN can give a metal moments that are too large, or that the real one lacks, and can choose the wrong order."], "caution": "Some of these results are doubtful; see the notes after them.", "values": {"band_gap_eV": 0.0}, "structure": {"cell": {"a": 6.753, "c": 19.907}, "sites": [["Cr", "3a", 0, 0, 0], ["Ti", "3b", 0, 0, 0.5], ["Ti", "6c", 0, 0, 0.1663], ["Te", "18f", -0.0008, 0.3359, 0.9175]], "relaxed_in": "r²SCAN", "starting_structure": "a calculated one from the Open Quantum Materials Database"}, "ground_state": {"method": "r²SCAN", "program": "dft", "energy_above_hull_meV_per_atom": 12, "band_gap_eV": 0.0, "band_gap_with_spin_orbit_eV": 0.0, "magnetic_order": "ferromagnetic"}, "notes_on_the_results": {"notes": ["It isn't counted as a half-metal in HSE06: the minority spin has a gap of 0.47 eV, but the Fermi level lies at or beyond its lower edge.", "HSE06's state is the lower of two that were found with the d or f orbitals filled differently, by 15 meV per atom.", "The remaining notes are on the crystal's structure and ground state.", "The Cr and Ti ions lie on a symmetry axis and, by a rough count from the net moment, may have their d level partly filled. Uniform strains that split it led to no clearly lower state, but no run started from a Jahn–Teller distortion that alternates from ion to ion. So r²SCAN could have missed a gap that needs such a distortion, or an order of the orbitals or charges."]}, "run_times": {"this_property": ["HSE06 single point with band energies (10 atoms, 4×4×4 k-mesh, bands at 4 k-points, spin-polarised): 13 min on 16 vCPUs (AMD EPYC).", "PBEsol+U single point, 3 runs (10 atoms, 16 k-points, spin-polarised): 17 s to 2.2 min each on 4 vCPUs (AMD EPYC), summing to 3.2 min.", "PBEsol+U search for the lowest filling of the orbitals (10 atoms, 16 k-points, spin-polarised, light settings): 6.2 min on 4 vCPUs (AMD EPYC).", "PBEsol+U single point, 5 runs (10 atoms, 16 k-points, spin-polarised): 17 to 82 s each on 4 vCPUs (AMD EPYC), summing to 4.5 min.", "HSE06 single point with band energies (10 atoms, 4×4×4 k-mesh, bands at 4 k-points, spin-polarised): 2.6 min on 16 vCPUs (AMD EPYC).", "Together these used 5.0 vCPU-hours."]}}